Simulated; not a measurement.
{"formula": "C6H24Br2N4O2", "space_group": "P2_1/c", "property": "refractive index and optical absorption", "method": {"name": "r²SCAN+rVV10 by independent particles, moved to HSE06's gap, without excitons, local fields, phonons or spin–orbit coupling", "program": "dft", "known_error": "In our tests on three crystals of molecules or rare-gas atoms the refractive index was 6 to 9% too high, partly because their relaxed cells are denser than the measured ones."}, "notes": ["The onsets rest on HSE06's gap, which is too narrow in such crystals, and leave out excitons, which lower a real edge and so take back much of that error, or reverse it. In our two tests, that gap lay 0.3 and 0.4 eV above the measured edge of absorption.", "The remaining notes are on the crystal's structure and ground state.", "In a crystal of molecules, the gap in r²SCAN+rVV10 was typically 35 to 45% narrower than by G₀W₀ in our tests."], "values": {"refractive_index_at_long_wavelengths": 1.63, "electronic_permittivity": 2.65, "refractive_index_at_589_nm": 1.65, "refractive_index_at_589_nm_by_polarisation": {"at 38° from a": 1.62, "along b": 1.65, "at 40° from c": 1.67}, "birefringence_at_long_wavelengths": 0.044, "birefringence_at_589_nm": 0.047, "abbe_number": 51, "onset_of_direct_absorption_at_1_per_μm_eV": 6.3, "onset_above_band_gap_eV": 0.27, "onset_of_direct_absorption_at_10_per_μm_eV": 6.82, "direct_absorption_at_589_nm_per_μm": 0, "efficiency_of_an_ideal_solar_cell_0.5_μm_thick_by_direct_absorption_percent": 0.0}, "structure": {"cell": {"a": 4.596, "b": 10.77, "c": 13.252, "beta": 91.74}, "sites": [["C", "4e", 0.0824, 0.1027, 0.3126], ["C", "4e", 0.0969, 0.5123, 0.4558], ["C", "4e", 0.1026, 0.5707, 0.2804], ["H", "4e", -0.011, 0.6503, 0.0377], ["H", "4e", 0.1962, 0.1235, 0.1183], ["H", "4e", 0.2231, 0.0253, 0.3355], ["H", "4e", 0.2153, 0.1851, 0.3004], ["H", "4e", 0.2227, 0.071, 0.9383], ["H", "4e", 0.242, 0.5562, 0.0874], ["H", "4e", 0.2541, 0.5863, 0.4752], ["H", "4e", 0.2298, 0.0128, 0.7656], ["H", "4e", 0.2384, 0.7093, 0.1222], ["H", "4e", 0.2559, 0.6466, 0.2978], ["H", "4e", 0.2819, 0.5814, 0.6613], ["H", "4e", 0.4268, 0.6643, 0.7482], ["O", "4e", 0.384, 0.6632, 0.6758], ["N", "4e", 0.0809, 0.0449, 0.134], ["N", "4e", 0.1112, 0.6312, 0.1028], ["Br", "4e", 0.3925, 0.1625, 0.5809]], "relaxed_in": "r²SCAN+rVV10", "starting_structure": "a measured one from the Crystallography Open Database"}, "ground_state": {"method": "r²SCAN+rVV10", "program": "dft", "energy_above_hull_meV_per_atom": 80, "magnetic_order": "none"}, "notes_on_the_results": {"notes": ["Every transition is moved up by 0.92 eV, which makes the least direct gap 6.17 eV, as in HSE06. The band gap in HSE06 is 6.03 eV, and without phonons nothing is absorbed between the two.", "The transition across r²SCAN+rVV10's least direct gap, at Γ, is forbidden or nearly so: its Kane energy 2|p|²/m is under 0.01 eV. The first transition at that point whose mean Kane energy is 1 eV or more lies 0.46 eV higher.", "Some polarisation reaches 1 per μm at 6.25 eV, and at 6.56 eV all of them do, a spread of 0.31 eV. The first polarisation lies at 3° from a and the last nearly perpendicular to the ab plane, 84° apart.", "Up to 13 eV, the mean ε₂, smoothed by 0.1 eV, has a peak of 2.9 at 9.3 eV."]}, "run_times": {"this_property": ["HSE06 single point with band energies (76 atoms, 8 k-points, bands at 4 k-points): 60 s on 32 vCPUs (Intel Xeon).", "r²SCAN+rVV10 single point with independent-particle optics (76 atoms, 24 k-points, 263 bands, k·p interpolation between the k-points): 66 s on 16 vCPUs (Intel Xeon).", "r²SCAN+rVV10 single point with independent-particle optics (76 atoms, 24 k-points, 1 k-point for the optics, 117 empty bands): 26 s on 16 vCPUs (Intel Xeon).", "Together these used 57 vCPU-minutes."]}}